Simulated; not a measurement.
{"formula": "TiMoBi", "space_group": "Cmcm", "property": "Bader charges", "method": {"name": "r²SCAN+rVV10, with Bader's analysis of the density", "program": "our DFT code", "known_error": "In our tests on over 100 crystals, our DFT code's and VASP's mean charges of an element differed by 0.01 e in the median, and by about 0.3 e at most, in perchlorates, where our DFT code's match a calculation with all the electrons."}, "notes": ["A Bader charge is not an oxidation state: in a salt it's usually smaller, and in an alloy it also counts how the atoms share the space.", "Our own script averages the atoms' charges, and gives any maximum of the density on a bond between two like atoms of a non-metal or metalloid to those atoms.", "Electrons between the atoms, as in an electride, count as an atom's unless the density has a maximum there.", "The values leave out spin–orbit coupling."], "caution": "The crystal's structure or ground state is in some doubt; see the notes after the results.", "values": {"mean_charges_e": {"Ti": 1.1, "Mo": -0.59, "Bi": -0.52}, "mean_basin_volumes_Å3": {"Ti": 11.3, "Mo": 19.2, "Bi": 32.9}}, "structure": {"cell": {"a": 3.301, "b": 23.21, "c": 3.31}, "sites": [["Ti", "4c", 0, 0.1571, 0.25], ["Mo", "4c", 0, 0.2825, 0.25], ["Bi", "4c", 0, 0.4236, 0.25]], "relaxed_in": "r²SCAN+rVV10", "starting_structure": "a calculated one from the Alexandria database"}, "ground_state": {"method": "r²SCAN+rVV10", "program": "our DFT code", "energy_above_hull_meV_per_atom": 80, "magnetic_order": "ferromagnetic"}, "notes_on_the_results": {"notes": ["The remaining notes are on the crystal's structure and ground state.", "The crystal's relaxation began in space group I4/mmm with 6 atoms in the primitive cell, and didn't keep that symmetry.", "DFT often gives a metal weak moments that the real one lacks, so this one's may not be real."]}, "run_times": {"this_property": ["Our DFT code, r²SCAN+rVV10 single point with Bader charges (12 atoms, 576 k-points, spin-polarised): 1.9 min on 16 vCPUs (AMD EPYC)."]}}